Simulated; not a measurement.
{"formula": "Y6SnSb2Te3", "space_group": "C2/m", "property": "Mössbauer parameters", "of": {"nucleus": "119Sn"}, "method": {"name": "r²SCAN+rVV10", "program": "dft", "known_error": "In our tests its isomer shifts missed 27 measured ones by 0.12 mm/s on average, and its splittings were typically a quarter off, and too large for tin(II)."}, "notes": ["The parameters are for atoms at rest. Velocities are for the γ ray of 23.87 keV. The splitting has the sign of eQVzz, for the excited level's tabulated quadrupole moment Q of −132 mb (Stone, IAEA, INDC(NDS)-0833, 2021).", "The isomer shift is against CaSnO₃ or SnO₂, from the density at the nucleus by a straight line that is fitted to the measured shifts of 27 sites. How well it ranks similar crystals hasn't been tested.", "Spin–orbit coupling is left out, which can move the gradients at and beside Sn, Sb and Te. In our tests it moved some heavy elements' by next to nothing, and Bi's in Bi₂Se₃ by over half."], "structure": {"cell": {"a": 19.051, "b": 4.368, "c": 8.737, "beta": 103.35}, "sites": [["Y", "4i", 0.1623, 0, 0.0879], ["Y", "4i", 0.1691, 0, 0.577], ["Y", "4i", 0.4983, 0, 0.76], ["Sn", "2a", 0, 0, 0], ["Sb", "4i", 0.3331, 0, 0.6662], ["Te", "2c", 0, 0, 0.5], ["Te", "4i", 0.3321, 0, 0.1669]], "relaxed_in": "r²SCAN+rVV10", "starting_structure": "a calculated one from the Alexandria database"}, "values": {"sites": {"Sn": {"isomer_shift_mm_per_s": 1.85, "quadrupole_splitting_mm_per_s": -0.09, "Vzz_1e21_V_per_m2": 1.04, "asymmetry": 0.48, "Vzz_axis": "at 60° to its shortest bond (to Y)"}}}, "ground_state": {"method": "r²SCAN+rVV10", "program": "dft", "energy_above_hull_meV_per_atom": 6, "magnetic_order": "none"}, "notes_on_the_results": {"notes": ["At Sn, a coarser mesh of k-points changes the quadrupole splitting by 0.01 mm/s.", "By Löwdin's projections, Sn's valence shell holds 1.37 s and 3.42 p electrons, of which the p orbital along the axis of Vzz holds 1.16 electrons, and the two across it 1.13 each on average. These counts move charge from anions to cations, so they compare only between sites with like neighbours, and to about 0.03 electron. In our tests an imbalance of under 0.2 electron followed the gradient poorly. In a few test crystals an s electron was worth about +3.6 mm/s of shift, and a p electron −0.4."]}, "run_times": {"this_property": ["r²SCAN+rVV10 single point with electric field gradients, 2 runs (12 atoms): 17 s (288 k-points) and 30 s (600 k-points) on 16 vCPUs (AMD EPYC).", "r²SCAN+rVV10 single point (12 atoms, 288 k-points): 26 s on 16 vCPUs (AMD EPYC).", "Together these used 19 vCPU-minutes."]}}